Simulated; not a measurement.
{"formula": "ZrNi4Ru", "space_group": "F-43m", "property": "magnetic moments under pressure", "method": {"name": "r²SCAN, from cells of slightly less and more volume with the shape and atoms relaxed, at 0 K", "program": "dft", "known_error": "In our tests of r²SCAN on three strongly magnetic metals, the net moment's fall with pressure was within 12% of the measured one in two of them, but three times too small in YFe₂, and in 29 crystals whose d ln m/d ln V was 1 or more, another meta-GGA found no magnetic order in half, and typically differed by a factor of two in the rest."}, "notes": ["The remaining notes are on the crystal's structure and ground state.", "r²SCAN can give a metal moments that are too large, or that the real one lacks, and can choose the wrong order."], "caution": "The crystal's structure or ground state is in some doubt; see the notes after the results.", "values": {"log_moment_slope_with_log_volume": 2.36, "hydrostatic_bulk_modulus_GPa": 205}, "structure": {"cell": {"a": 6.721}, "sites": [["Zr", "4a", 0, 0, 0], ["Ni", "16e", 0.6238, 0.6238, 0.6238], ["Ru", "4c", 0.25, 0.25, 0.25]], "relaxed_in": "r²SCAN", "starting_structure": "a calculated one from the Alexandria database"}, "ground_state": {"method": "r²SCAN", "program": "dft", "energy_above_hull_meV_per_atom": 57, "magnetic_order": "ferromagnetic"}, "notes_on_the_results": {"notes": ["With 2% less and more volume (steps of 0.02 in ln V), and the shape and atoms relaxed, in the same magnetic order, the pressure changes by +4.32 and −3.88 GPa, which is a bulk modulus of 205 GPa.", "The integral of the spin density's size, which is 0.67 μB per atom, changes by −4.35% when squeezed and by +5.10% when stretched, so d ln m/d ln V is 2.36. The net moment changes by −0.100 and +0.127 μB per formula unit.", "The remaining notes are on the crystal's structure and ground state.", "The ground state leaves out spin–orbit coupling, which is strong on Ru, and can change or remove the moments, and with them the order and any gap."]}, "run_times": {"this_property": ["r²SCAN relaxation in a fixed cell, 3 runs (6 atoms, 11×11×11 k-mesh, spin-polarised): from 15 s (1 step) to 26 s (3 steps) on 16 vCPUs (Intel Xeon), summing to 66 s."]}}